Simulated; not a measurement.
{"formula": "NaNbO3", "space_group": "Pbcm", "property": "an insulator's gap by self-consistent GW, with excitons in the screening", "method": {"name": "QSGW with the vertex, starting from the crystal as relaxed in r²SCAN", "program": "VASP 6.6.1; our DFT code", "as_run": ["QSGW with the vertex, by VASP on top of our DFT code's G₀W₀, on the structure that r²SCAN relaxed in our DFT code, without spin–orbit coupling or phonons. Starting from HSE06, the levels and orbitals are iterated in both G and the screening, first plainly and then with the attraction between electrons and holes in the screening."], "by_quantity": ["band gap, least direct gap: QSGW with the vertex"], "in_general": "Quasiparticle self-consistent GW, with a vertex that adds the attraction between electrons and holes to its screening, and so removes most of plain QSGW's excess. A like method missed measured gaps by 0.3 eV on average over 101 crystals (Großmann and colleagues, 2025). Spin–orbit coupling and phonons, which both narrow gaps, are left out. Our DFT code calculates the first step and VASP the further cycles. Our own scripts extrapolate the first step in plane waves and k-points, add the cycles' change, corrected for their coarse mesh, and interpolate onto denser bands.", "caveats": ["The vertex's step is from 4 k-points, with 120 filled bands and 20 empty ones. The numerical error is about ±0.50 eV, its largest part from the vertex's bands and cycles."]}, "notes": ["QSGW with the vertex, by VASP on top of our DFT code's G₀W₀, on the structure that r²SCAN relaxed in our DFT code, without spin–orbit coupling or phonons. Starting from HSE06, the levels and orbitals are iterated in both G and the screening, first plainly and then with the attraction between electrons and holes in the screening.", "The attraction between electrons and holes makes the electrons screen more strongly, and that is what narrows the gap."], "values": {"band_gap_by_QSGW_with_the_vertex_in_eV": 5.13, "least_direct_gap_by_QSGW_with_the_vertex_in_eV": 5.13}, "structure": {"cell": {"a": 5.503, "b": 5.579, "c": 15.452}, "sites": [["Na", "4c", 0.2582, 0.25, 0], ["Na", "4d", 0.2598, 0.2034, 0.25], ["Nb", "8e", 0.2438, 0.724, 0.1252], ["O", "4c", 0.6827, 0.25, 0], ["O", "4d", 0.1812, 0.7752, 0.25], ["O", "8e", 0.0411, 0.0449, 0.1079], ["O", "8e", 0.4579, 0.0337, 0.6428]], "relaxed_in": "r²SCAN", "starting_structure": "a measured one from the Crystallography Open Database"}, "notes_on_the_results": {"notes": ["Band gap by QSGW with the vertex: 5.13 eV, direct, at Γ. Other k-points, in another valley or along a flat band, lie so near an edge in energy that whether the gap is direct is too close to tell. Taken at face value, the valence band is 0.01 eV lower at the zone-boundary point k = (0.5, 0.5, 0) than at Γ, and the conduction band is 0.01 eV higher at the zone-boundary point k = (0.5, 0.5, 0) than at Γ. Here k is in the reciprocal axes of the conventional cell.", "Between the two edge states HSE06 gives a gap of 3.87 eV, one step of GW from it gives 4.56, QSGW gives 5.31 and QSGW with the vertex gives 5.13."], "on_the_method": {"uncertainty_of_the_calculation": {"band gap": "0.5 eV"}}}, "run_times": {"this_calculation": ["Our DFT code, G₀W₀@HSE06 quasiparticle energies with their ground state (40 atoms, 4 k-points, 1,237 bands, 100 eV screening cutoff): 41 s on 16 vCPUs (AMD EPYC).", "Our DFT code, G₀W₀@HSE06 quasiparticle energies with their ground state (40 atoms, 16 k-points, 1,237 bands, 100 eV screening cutoff): 3.4 min on 60 vCPUs (Intel Xeon).", "Our DFT code, G₀W₀@r²SCAN quasiparticle energies with their ground state, 2 runs (40 atoms, 2 k-points): 66 s (1,237 bands, 100 eV screening cutoff) and 98 s (1,319 bands, 105 eV screening cutoff) on 4 vCPUs.", "Our DFT code, G₀W₀@r²SCAN quasiparticle energies with their ground state (40 atoms, 2 k-points, 2,443 bands, 165 eV screening cutoff): 47 s on 16 vCPUs (AMD EPYC).", "Our DFT code, G₀W₀@r²SCAN quasiparticle energies with their ground state (40 atoms, 2 k-points, 4,677 bands, 260 eV screening cutoff): 3.5 min on 60 vCPUs (Intel Xeon).", "Our DFT code, r²SCAN single point with band energies (40 atoms, 18 k-points, bands at 6 k-points): 18 s on 4 vCPUs (AMD EPYC)."]}}